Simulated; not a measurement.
{"formula": "Ba(BrO3)2", "space_group": "C2/c", "property": "phonon spectrum", "method": {"name": "harmonic phonons by finite displacements in r²SCAN", "program": "The DFT code for the forces and phonopy 4.13 for the interpolation, with our own scripts for the force constants and sums", "known_error": "In our tests of r²SCAN on insulators without moments, the highest optical frequency at Γ, without any longitudinal shift, was typically 1.3% from the measured one (91 crystals) and the entropy at 298 K 1.2% (62), with nine in ten within about 6 and 4%, but one soft polar mode was 30% too low."}, "notes": ["The force constants are from frozen waves at 6 distinct wavevectors, on a superlattice that is at least 14 Å across.", "The LO–TO splitting is from Born charges and ε∞ found by perturbation theory with r²SCAN.", "The optical frequencies at Γ are without the shift of the longitudinal modes.", "The sums over the modes are given whether or not the crystal survives to each temperature, and leave out anharmonicity and thermal expansion.", "An instability between the calculated wavevectors could be missed, as could a weak one to a uniform strain.", "The Debye temperature is that of a Debye spectrum with the same mean frequency, and can lie far from the usual one, which rests on the sound waves.", "The dispersion's lines are in the reciprocal axes of the conventional cell, and run from Γ up to the wave that doubles the primitive cell. A point with * is interpolated, which is least sure for the lowest branches, and can make a real mode imaginary. At ζ = 0 the longitudinal modes have their shift for that direction.", "Wavevectors q are in the reciprocal axes of the conventional cell.", "The remaining notes are on the crystal's structure and ground state.", "The gap in r²SCAN is typically 20 to 30% too narrow, by our tests."], "values": {"has_imaginary_modes": false, "highest_frequency_cm-1": 849, "optical_frequencies_at_gamma_cm-1": [62, 67, 68, 72, 75, 82, 85, 88, 107, 108, 113, 123, 127, 128, 129, 130, 136, 146, 148, 153, 154, 156, 170, 183, 188, 189, 202, 351, 353, 360, 368, 381, 391, 391, 396, 435, 437, 446, 450, 754, 762, 769, 778, 789, 792, 792, 810, 811, 817, 822, 828], "highest_longitudinal_frequency_at_gamma_cm-1": 849, "frequencies_at_zone_boundary_cm-1": {"q = (1/2, 1/2, 1/2)": [29, 48, 59, 59, 70, 71, 72, 74, 84, 89, 98, 105, 113, 115, 118, 120, 124, 127, 128, 134, 143, 143, 155, 157, 166, 168, 182, 190, 197, 204, 351, 355, 364, 365, 386, 387, 396, 396, 441, 443, 446, 451, 759, 766, 769, 781, 783, 803, 810, 812, 815, 816, 828, 839], "q = (1/2, 1/2, 0)": [41, 49, 52, 52, 69, 73, 79, 85, 90, 92, 95, 103, 105, 116, 119, 122, 124, 127, 135, 135, 140, 150, 153, 155, 166, 168, 183, 193, 198, 207, 353, 356, 360, 366, 384, 391, 395, 397, 437, 438, 448, 450, 755, 762, 779, 781, 787, 797, 803, 813, 815, 815, 826, 848], "q = (1, 0, 0)": [41, 59, 60, 67, 68, 82, 82, 87, 87, 90, 104, 104, 108, 110, 111, 118, 120, 128, 132, 132, 139, 149, 156, 156, 164, 172, 183, 193, 211, 215, 350, 359, 363, 366, 379, 382, 390, 400, 435, 441, 442, 456, 757, 760, 771, 773, 781, 793, 813, 813, 818, 821, 835, 842], "q = (0, 0, 1/2)": [45, 45, 51, 51, 74, 74, 80, 80, 92, 92, 100, 100, 106, 106, 119, 119, 127, 127, 134, 134, 146, 146, 149, 149, 170, 170, 184, 184, 207, 207, 357, 357, 363, 363, 387, 387, 393, 393, 441, 441, 446, 446, 763, 763, 785, 785, 794, 794, 812, 812, 817, 817, 827, 827], "q = (1, 0, 1/2)": [49, 49, 52, 52, 72, 72, 80, 80, 89, 89, 103, 103, 106, 106, 112, 112, 128, 128, 137, 137, 146, 146, 159, 159, 169, 169, 181, 181, 197, 197, 353, 353, 364, 364, 382, 382, 395, 395, 439, 439, 456, 456, 760, 760, 780, 780, 791, 791, 812, 812, 815, 815, 835, 835]}, "dispersion_cm-1": {"(ζ, 0, 0)": {"ζ = 0": [0, 0, 0, 62, 68, 71, 72, 75, 82, 85, 88, 108, 110, 123, 127, 128, 128, 130, 136, 146, 146, 148, 154, 156, 170, 172, 183, 188, 189, 205, 353, 356, 360, 368, 381, 391, 394, 396, 437, 441, 446, 450, 760, 762, 769, 789, 792, 792, 810, 811, 817, 819, 822, 849], "ζ = 1/2*": [33, 41, 48, 64, 73, 77, 79, 81, 85, 89, 98, 104, 104, 110, 114, 119, 126, 131, 136, 140, 144, 151, 152, 158, 169, 171, 181, 191, 203, 207, 353, 359, 360, 366, 380, 388, 393, 396, 436, 442, 444, 453, 760, 764, 766, 783, 786, 797, 810, 811, 814, 821, 828, 847], "ζ = 1": [41, 59, 60, 67, 68, 82, 82, 87, 87, 90, 104, 104, 108, 110, 111, 118, 120, 128, 132, 132, 139, 149, 156, 156, 164, 172, 183, 193, 211, 215, 350, 359, 363, 366, 379, 382, 390, 400, 435, 441, 442, 456, 757, 760, 771, 773, 781, 793, 813, 813, 818, 821, 835, 842]}, "(0, ζ, 0)": {"ζ = 0": [0, 0, 0, 62, 67, 68, 72, 81, 82, 85, 88, 107, 108, 113, 123, 128, 129, 130, 136, 143, 146, 148, 153, 154, 157, 170, 183, 188, 202, 206, 351, 359, 360, 368, 381, 391, 391, 407, 435, 437, 447, 450, 754, 766, 769, 778, 789, 792, 810, 810, 811, 817, 828, 848], "ζ = 1/2*": [39, 44, 45, 66, 71, 78, 79, 82, 83, 84, 86, 104, 106, 116, 121, 121, 125, 128, 136, 137, 141, 149, 153, 155, 165, 165, 179, 198, 199, 210, 352, 354, 361, 368, 387, 387, 389, 404, 435, 439, 446, 451, 754, 760, 772, 773, 788, 802, 804, 812, 816, 819, 826, 848], "ζ = 1": [41, 59, 60, 67, 68, 82, 82, 87, 87, 90, 104, 104, 108, 110, 111, 118, 120, 128, 132, 132, 139, 149, 156, 156, 164, 172, 183, 193, 211, 215, 350, 359, 363, 366, 379, 382, 390, 400, 435, 441, 442, 456, 757, 760, 771, 773, 781, 793, 813, 813, 818, 821, 835, 842]}, "(0, 0, ζ)": {"ζ = 0": [0, 0, 0, 62, 67, 68, 72, 75, 82, 85, 88, 108, 111, 123, 125, 127, 128, 130, 136, 139, 146, 148, 154, 156, 160, 170, 183, 188, 189, 212, 353, 360, 360, 368, 381, 391, 391, 396, 437, 439, 446, 450, 762, 769, 776, 789, 792, 792, 810, 811, 817, 822, 823, 831], "ζ = 1/4*": [26, 27, 43, 58, 70, 72, 74, 80, 81, 89, 94, 101, 109, 120, 121, 122, 127, 129, 137, 137, 145, 148, 151, 152, 163, 173, 181, 187, 197, 211, 354, 359, 361, 367, 383, 390, 392, 395, 437, 442, 445, 449, 762, 764, 784, 786, 790, 796, 810, 811, 815, 822, 824, 830], "ζ = 1/2": [45, 45, 51, 51, 74, 74, 80, 80, 92, 92, 100, 100, 106, 106, 119, 119, 127, 127, 134, 134, 146, 146, 149, 149, 170, 170, 184, 184, 207, 207, 357, 357, 363, 363, 387, 387, 393, 393, 441, 441, 446, 446, 763, 763, 785, 785, 794, 794, 812, 812, 817, 817, 827, 827]}}, "density_of_states": {"bin_width_cm-1": 50, "percent_of_modes": [4, 17, 20, 13, 2, 0, 0, 14, 6, 2, 0, 0, 0, 0, 0, 11, 11]}, "mean_frequency_cm-1": 332, "mean_frequency_by_element_cm-1": {"Ba": 95, "Br": 256, "O": 396}, "debye_temperature_of_the_mean_frequency_K": 637, "widest_gap_cm-1": 292, "branch_groups": [{"branches": 30, "range_cm-1": [0, 215], "kinetic_energy_percent": {"O": 52, "Br": 28, "Ba": 20}}, {"branches": 4, "range_cm-1": [350, 369], "kinetic_energy_percent": {"O": 90}}, {"branches": 4, "range_cm-1": [379, 407], "kinetic_energy_percent": {"O": 90, "Br": 10}}, {"branches": 4, "range_cm-1": [434, 461], "kinetic_energy_percent": {"O": 79, "Br": 21}}, {"branches": 12, "range_cm-1": [753, 849], "kinetic_energy_percent": {"O": 83, "Br": 17}}], "zero_point_energy_meV_per_atom": 61.7, "vibrational_free_energy_meV_per_atom": {"50 K": 61, "100 K": 58, "200 K": 43, "298 K": 19, "600 K": -89, "1000 K": -287}, "vibrational_entropy_J_per_K_mol_atoms": {"50 K": 3.5, "100 K": 9.6, "200 K": 19.2, "298 K": 26.4, "600 K": 41.3, "1000 K": 53.4}, "isochoric_heat_capacity_J_per_K_mol_atoms": {"50 K": 6.2, "100 K": 11.4, "200 K": 16.5, "298 K": 19.4, "600 K": 23.0, "1000 K": 24.2}, "isochoric_specific_heat_at_298_K_J_per_g_K": 0.443, "mean_on_site_force_constant_N_per_m": {"Ba": 87, "Br": 646, "O": 219}, "rms_displacement_along_one_axis_at_298_K_Å": {"Ba": 0.109, "Br": 0.117, "O": 0.145}, "rms_displacement_along_one_axis_at_0_K_Å": {"Ba": 0.04, "Br": 0.044, "O": 0.071}, "rms_displacement_by_axis_at_298_K_Å": {"Ba": {"a": 0.104, "b": 0.121, "c": 0.105}, "Br": {"a": 0.106, "b": 0.132, "c": 0.113}, "O": {"a": 0.138, "b": 0.159, "c": 0.144}}}, "measured": ["Measured on Ba(BrO3)2 (phase not stated): standard entropy 243 J/(mol K) (298 K).", "Measured on Ba(BrO3)2 (phase not stated): standard entropy 59 cal/(mol K) (298 K).", "Measured on Ba(BrO3)2 (phase not stated): standard entropy 242.67 J/(mol K), or 26.963 J/(K·mol of atoms)."], "structure": {"cell": {"a": 12.352, "b": 7.994, "c": 8.582, "beta": 129.47}, "sites": [["Ba", "4e", 0, 0.1473, 0.25], ["Br", "8f", 0.1908, 0.4864, 0.6863], ["O", "8f", 0.0975, 0.3397, 0.087], ["O", "8f", 0.1435, 0.052, 0.6505], ["O", "8f", 0.1894, 0.4055, 0.5059]], "relaxed_in": "r²SCAN", "starting_structure": "a measured one from the Crystallography Open Database"}, "ground_state": {"method": "r²SCAN", "program": "dft", "energy_above_hull_meV_per_atom": 119, "magnetic_order": "none"}, "notes_on_the_results": {"notes": ["The zone's boundary is listed only where a wave doubles the cell. The softest mode there has 52% of its kinetic energy on Ba, 27% on Br and 21% on O."]}, "run_times": {"this_property": ["r²SCAN single point, 29 runs (18 atoms, 32 k-points): 16 to 24 s each on 4 vCPUs (AMD EPYC), summing to 9.4 min.", "r²SCAN single point, 97 runs (36 atoms, 16 k-points): 10 to 17 s each on 16 vCPUs, summing to 21 min.", "r²SCAN DFPT permittivity and Born charges with their ground state (18 atoms, 3×3×3 k-mesh, further k-points of its own for the field's response): 13 s on 16 vCPUs (AMD EPYC).", "phonopy, phonon spectrum and thermal properties from given force constants (18 atoms): 8 s on 4 vCPUs (AMD EPYC).", "phonopy, phonon density of states from given force constants (18 atoms): 4 s on 4 vCPUs (AMD EPYC).", "phonopy, phonon dispersion from given force constants (18 atoms): 1 s on 4 vCPUs (AMD EPYC).", "Together these used 6.3 vCPU-hours."]}}